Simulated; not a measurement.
{"formula": "MnCr2IrO8", "space_group": "Cmmm", "property": "relaxed structure and formation energy", "method": {"name": "r²SCAN+U (U = 1.7 eV on Mn and 1 eV on Cr)", "program": "dft", "known_error": "On oxides and halides with a U in our tests, it missed measured formation enthalpies by 0.03 eV per atom and volumes by 1% on average. Its competing phases and elements may have used any of our builds. Put on one zero, their energies agreed within 0.13 meV per atom in nine of ten, but about one magnetic run in fifty ended in another state."}, "notes": ["A learned potential took the relaxation's first steps, and DFT finished it. No distortion of lower symmetry was looked for, except any that an order of spins or orbitals brings, so the crystal may be unstable against one.", "The values with spin–orbit coupling rest on a further run, with no atom moved and the spins started along c. All the others leave it out.", "The hull is built from a list of measured and predicted phases of these elements, in the same method. Most of those were relaxed by a learned potential and then loosely by DFT, which in a few left the potential's cell as it was.", "The energies of the metals with a U, and of O₂, F₂ and Cl₂, each have a shift that is fitted to measured formation enthalpies.", "The states at the Fermi level are averaged over about 0.1 eV.", "A label such as O1 counts that element's sites, in the structure's order.", "The formation energy is relative to Mn's fitted energy, Cr's fitted energy, fcc Ir and O₂'s fitted energy.", "Our list of phases has no other structure of this formula, so none was compared.", "The magnetic orders were compared without spin–orbit coupling, which is strong on Ir, and can change which is lowest.", "r²SCAN+U can choose the wrong magnetic order, or give one to a crystal that really has none."], "caution": "Some of these results are doubtful; see the notes after them.", "values": {"formation_energy_eV_per_atom": -1.768, "energy_above_hull_meV_per_atom": 5, "band_gap_eV": 0.0, "states_at_fermi_level_per_eV_per_atom": 0.25, "unenhanced_sommerfeld_coefficient_mJ_per_K2_per_mol_of_atoms": 0.59, "density_g_per_cm3": 6.74, "volume_Å3_per_atom": 9.83, "magnetic_order": "ferrimagnetic", "kind_of_order_is_decided_in_this_method": false, "net_moment_μB_per_formula_unit": 6.01, "formation_energy_with_spin_orbit_eV_per_atom": -1.776, "band_gap_with_spin_orbit_eV": 0.0, "states_at_fermi_level_with_spin_orbit_per_eV_per_atom": 0.27, "dimensions_of_bonding": 3, "is_polar": false, "nearest_neighbours_Å": {"Mn–O": 1.9, "Cr–O": 1.91, "Ir–O": 1.93}, "neighbours": {"Mn": "6 O (4 at 1.90 and 2 at 1.91 Å) [MnO₆ octahedron, angles 81 to 99°]", "Cr": "6 O (2 at 1.91, 2 at 1.93 and 2 at 1.94 Å) [CrO₆ octahedron, angles 77 to 101°]", "Ir": "6 O (2 at 1.93 and 4 at 1.96 Å) [IrO₆ octahedron, angles 78 to 102°]", "O1": "1 Mn at 1.91 Å and 2 Cr at 1.91 Å", "O2": "1 Ir at 1.93 Å and 2 Cr at 1.94 Å", "O3": "1 Mn at 1.90 Å, 1 Cr at 1.93 Å and 1 Ir at 1.96 Å"}, "shortest_distances_of_other_pairs_Å": {"Cr–Cr": 2.92, "Mn–Ir": 2.97, "Mn–Cr": 3.46, "Cr–Ir": 3.49}, "lowest_mixture_of_other_formulas": [{"formula": "CrIrO4", "space_group": "Cmmm", "share_of_atoms": 0.5, "formation_energy_eV_per_atom": -1.591, "structure_is_from": "the Materials Project"}, {"formula": "CrO2", "space_group": "P4_2/mnm", "share_of_atoms": 0.25, "formation_energy_eV_per_atom": -2.077, "structure_is_from": "the Materials Project"}, {"formula": "MnO2", "space_group": "P4_2/mnm", "share_of_atoms": 0.25, "formation_energy_eV_per_atom": -1.836, "structure_is_from": "the Materials Project"}], "energy_above_that_mixture_meV_per_atom": 5}, "structure": {"cell": {"a": 6.286, "b": 6.317, "c": 5.942}, "sites": [["Mn", "2a", 0, 0, 0], ["Cr", "4l", 0, 0.5, 0.2454], ["Ir", "2d", 0, 0, 0.5], ["O", "4g", 0.3035, 0, 0], ["O", "4h", 0.3072, 0, 0.5], ["O", "8n", 0, 0.1948, 0.2434]], "relaxed_in": "r²SCAN+U (U = 1.7 eV on Mn and 1 eV on Cr)", "before_relaxation": {"source": "a calculated one from the Alexandria database", "space_group": "Cmmm", "cell": {"a": 6.377, "b": 6.464, "c": 6.067}, "sites": [["Mn", "2a", 0, 0, 0], ["Cr", "4l", 0, 0.5, 0.2451], ["Ir", "2d", 0, 0, 0.5], ["O", "4g", 0.302, 0, 0], ["O", "4h", 0.3029, 0, 0.5], ["O", "8n", 0, 0.1922, 0.2472]]}}, "notes_on_the_results": {"notes": ["Through its 6 O, Mn shares edges with 2 Ir, and corners with 8 Cr. Through its 6 O, Cr shares edges with 2 Cr, and corners with 4 Mn and 4 Ir. Through its 6 O, Ir shares edges with 2 Mn, and corners with 8 Cr.", "The magnetic order is undecided, since the lowest states are too close to rank with confidence.", "Occupations of the d shells' natural orbitals, out of 1 for each spin, with U = 1 eV on Cr and 1.7 eV on Mn: Mn, majority 0.99, 0.98 × 2, 0.55, 0.49 and minority 0.30 × 2, 0.13, 0.12, 0.07; Cr, majority 0.97, 0.88, 0.76, 0.37, 0.35 and minority 0.28, 0.27, 0.14, 0.12, 0.08.", "The electrons with a U may settle in several states, and this is the lowest that a search found in this cell.", "The crystal comes out as a metal with its U, which suits insulators: a U favours moments, and an order of charges or orbitals that would open a gap can be missed."]}, "run_times": {"relaxation_and_ground_state": ["The learned potential PET-OMat, first guess at the structure, which DFT may not use (12 atoms): 9 s on 4 vCPUs (AMD EPYC).", "r²SCAN+U single point, 4 runs (12 atoms, spin-polarised): from 25 s (72 k-points) to 3.5 min (192 k-points, light settings) on 4 vCPUs (AMD EPYC), summing to 5.7 min.", "r²SCAN+U single point, 2 runs (spin-polarised, light settings): 53 s (48 atoms, 64 k-points) and 1.8 min (24 atoms, 108 k-points) on 16 vCPUs (AMD EPYC).", "r²SCAN+U search for the lowest filling of the orbitals, 2 runs (12 atoms, 32 k-points, spin-polarised, light settings): 12 to 13 s each on 4 vCPUs (AMD EPYC).", "r²SCAN+U single point, 23 runs (12 atoms): from 8 s (54 k-points, spin-polarised, light settings) to 26 s (192 k-points, spin-polarised, light settings) on 4 vCPUs (AMD EPYC), summing to 6.3 min.", "r²SCAN+U single point, 15 runs (spin-polarised): from 9 s (24 atoms, 108 k-points, light settings) to 49 s (24 atoms, 360 k-points) on 16 vCPUs (AMD EPYC), summing to 4.5 min.", "r²SCAN+U relaxation, 3 runs (spin-polarised): from 17 s (12 atoms, 288 k-points, 6 steps) to 61 s (24 atoms, 180 k-points, 7 steps) on 16 vCPUs (AMD EPYC), summing to 1.9 min.", "r²SCAN+U single point with band energies, 2 runs (12 atoms, 720 k-points, spin-polarised): 15 s (bands at 30 k-points) and 22 s (bands at 310 k-points) on 16 vCPUs (AMD EPYC).", "r²SCAN+U single point with density of states (12 atoms, 245 k-points, 1,960-point k-mesh for the density of states, spin-polarised): 16 s on 16 vCPUs (AMD EPYC).", "r²SCAN+U+SOC single point with density of states (12 atoms, 245 k-points, 1,960-point k-mesh for the density of states): 50 s on 16 vCPUs (AMD EPYC).", "Together these used 3.7 vCPU-hours."]}}